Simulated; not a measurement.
{"formula": "NiCu5", "space_group": "Amm2", "property": "plasma frequency and Fermi velocity", "method": {"name": "r²SCAN", "program": "The DFT code and BoltzTraP2 26.3.1", "known_error": "In our tests on 28 metals, its plasma frequencies missed the measured ones by 13% in the median and were mostly too high, most of all in the magnets Fe and FeSn, at 1.7 and 2.6 times the measured."}, "notes": ["BoltzTraP2 interpolated the bands from 518 irreducible k-points. The sums over the Fermi surface are at 300 K, without spin–orbit coupling. The plasma frequency is Drude's, unscreened. All electrons are taken to have one mean free path λ, which isn't calculated. Correlations that make electrons heavier are left out."], "caution": "The crystal's structure or ground state is in some doubt; see the notes after the results.", "values": {"plasma_frequency_eV": 6.38, "rms_fermi_velocity_1e5_m_per_s": 6.34, "resistivity_times_mean_free_path_1e-16_ohm_m2": 8.13, "lowest_plasma_frequency_eV": 6.31, "highest_plasma_frequency_eV": 6.46, "resistivity_times_mean_free_path_along_best_axis_1e-16_ohm_m2": 7.4, "resistivity_times_mean_free_path_along_worst_axis_1e-16_ohm_m2": 8.55}, "structure": {"cell": {"a": 4.124, "b": 2.521, "c": 12.984}, "sites": [["Ni", "2a", 0, 0, 0], ["Cu", "2a", 0, 0, 0.334], ["Cu", "2a", 0, 0, 0.6646], ["Cu", "2b", 0.5, 0, 0.221], ["Cu", "2b", 0.5, 0, 0.5531], ["Cu", "2b", 0.5, 0, 0.8886]], "relaxed_in": "r²SCAN", "starting_structure": "a calculated one from the Alexandria database"}, "ground_state": {"method": "r²SCAN", "program": "dft", "energy_above_hull_meV_per_atom": 29, "magnetic_order": "none"}, "notes_on_the_results": {"notes": ["The plasma frequency is 6.46 eV along a, 6.36 along c and 6.31 along b, with a root mean square of 6.38. On their own k-mesh, these sums have 0.44 states per eV and atom at the Fermi level.", "The resistivity times λ is 7.40 × 10⁻¹⁶ Ω m² along b, 8.54 along c and 8.55 along a, with a harmonic mean of 8.13.", "The remaining notes are on the crystal's structure and ground state.", "Another structure of this formula, one from Alexandria in space group Cmmm, lies 15 meV per atom below the crystal."]}, "run_times": {"this_property": ["r²SCAN single point with band energies, 2 runs (6 atoms, 864 k-points): 47 s (bands at 190 k-points) and 55 s (bands at 320 k-points) on 4 vCPUs (Intel Xeon).", "r²SCAN single point with band energies (6 atoms, 864 k-points, bands at 518 k-points): 23 s on 16 vCPUs (Intel Xeon).", "BoltzTraP2, band interpolation and Boltzmann transport, 2 runs (6 atoms, 7 bands): 15 s (190 irreducible k-points) and 17 s (518 irreducible k-points) on 4 vCPUs (Intel Xeon).", "Together these used 15 vCPU-minutes."]}}